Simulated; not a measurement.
{"reaction": "WO2(OH)2 → WO2(OH) + OH", "what": "Loss of OH from dihydroxodioxotungsten as a radical, in the gas", "ligands": {"OH": "hydroxo"}, "about": "Each species is calculated as one uncharged molecule in vacuum, in its lowest form found, whatever its form in a real solid, liquid or vapour. Molecules are chosen to fill series, and some have never been made.", "series": ["Loss of OH from MO2(OH)2 as a radical, in the gas", "Loss of X from WO2X2 as a radical, in the gas"], "method": {"program": "The DFT code, in Gaussian basis sets, with all electrons and scalar relativity (X2C).", "structures": "Shapes, conformers and spins were searched with the learned potential OrbMol-v2. The lowest few of each spin were then relaxed in PBE0-D3(BJ), which also gave the harmonic vibrations. That used x2c-TZVPPall on C and H, and the energies' basis on other atoms.", "energies": "Single points on those structures, each with a search for lower electronic states, in x2c-TZVPPall (quadruple zeta from K on) with added diffuse functions, and with no counterpoise correction. Open shells are unrestricted, and so is a singlet where that lowers it. Each species has the spin that is lowest in ωB97M-V, which is the main method. ωB97M(2) is a double hybrid. Its second-order term can fail badly for a partly filled d shell, above all in the first row.", "CCSD(T)": "On restricted Hartree–Fock orbitals, in x2c-TZVPPall, plus MP2's change on going to x2c-QZVPPall with added diffuse functions. Hf to Hg instead have cc-pwCVTZ-PP and cc-pwCVQZ-PP, with core potentials. The valence is correlated, with any shells just under it, and the rest is frozen. It isn't extrapolated to a complete basis.", "thermal_terms": "An ideal gas at 1 bar, of rigid rotors with PBE0-D3(BJ)'s unscaled harmonic vibrations. The entropy of modes under about 100 cm⁻¹ is damped by Grimme's formula. Only one conformer counts, so entropies and free energies of floppy molecules are rough. All the methods share these terms, and the spin–orbit shift.", "charges_and_bond_orders": "Intrinsic charges and spin populations come from the DFT code's own form of intrinsic atomic orbitals, and bond orders are Wiberg–Mayer indices in similar orbitals.", "spin_orbit_coupling": "Its shift is that of self-consistent two-component PBE0, in a triple-zeta basis with spin–orbit core potentials on heavy atoms. A light degenerate radical has its first-order lowering instead, and a free F, Cl or Br atom has its hydride's shift plus that lowering (an atom's from the DFT code's built-in PBE atom)."}, "check_against_measurements": "This reaction counts as unchecked, as the check had too few cases like it. On 30 measured transition metals' bond enthalpies (nearly all to F, Cl or methyl, and none of them to Zr or Hf), ωB97M-V is off by a mean of 18 kJ/mol (4.8%), and passes the marks that were set beforehand.", "check_of_the_search": "Of 139 random reactions that were searched again, with 2.5 times the effort and other random starts, 0 of 263 species and 2 of 32 saddles came out over 4 kJ/mol lower. The largest fall in a barrier was 41 kJ/mol (13%). The reaction enthalpies moved by a mean of 0.1 kJ/mol (0.04%). That leaves out 1 whose repeat hadn't ended.", "products_less_reactants": {"enthalpy_at_298_K_kJ_per_mol": {"ωB97M-V": 487.0, "PBE0-D3(BJ)": 484.6, "r²SCAN-D4": 493.3, "ωB97M(2)": 493.0, "CCSD(T)": 489.2}, "agreement": "The 5 values agree on its sign. They span 9 kJ/mol, or 2% of ωB97M-V's.", "its_parts_kJ_per_mol": {"ωB97M-V electronic energy": 498.1, "spin–orbit shift": -1.8, "PBE0-D3(BJ) zero-point energy": -14.5, "heating to 298 K": 5.2}, "PBE0-D3(BJ)_entropy_at_298_K_J_per_mol_K": 169, "ωB97M-V_Gibbs_energy_at_1_bar_kJ_per_mol": {"298 K": 437, "500 K": 403, "700 K": 370}, "D3(BJ)_dispersion's_part_of_PBE0's_value_kJ_per_mol": 4.2}, "the_broken_bond_in_PBE0-D3(BJ)": {"ligand": "OH", "distances_Å": {"W–O": 1.875}, "bond_order": 0.89, "relaxed_force_constant_N_per_m": 442, "ligand's_intrinsic_charge_e": -0.36, "ligand's_Bader_charge_e": -0.55, "electronic_energy_to_part_the_unrelaxed_fragments_kJ_per_mol": 512, "their_relaxation_afterwards_kJ_per_mol": {"the rest": -16, "the ligand": 0}}, "ceilings_on_the_rate": {"method": "A rough ceiling, as no path was searched: the equilibrium constant, times the rate at which the two products would rejoin if every collision of hard spheres 5 Å across did so, and at most kT/h. A barrier to rejoining, a change of spin or the need to line up makes the real rate lower, perhaps by powers of ten. It's the forward rate alone, in the high-pressure limit, so a small molecule at a reactor's pressure can be far slower, and a surface far faster. The rates aren't checked against measurements, and an error of 10 kJ/mol changes one 8-fold at 300 °C. The methods share their entropies, whose error can be tenfold too, and isn't in the spread.", "200 °C": {"log10_of_the_rate_per_s": {"ωB97M-V": -35.0, "PBE0-D3(BJ)": -34.7, "r²SCAN-D4": -35.7, "ωB97M(2)": -35.7, "CCSD(T)": -35.2}, "spread_across_methods_in_powers_of_ten": 1.0, "in_ωB97M-V": {"set_by": "the products' parting", "ΔH_kJ_per_mol": 487, "log10_of_the_prefactor_of_exp(−ΔH/RT)_per_s": 18.7}}, "300 °C": {"log10_of_the_rate_per_s": {"ωB97M-V": -25.7, "PBE0-D3(BJ)": -25.5, "r²SCAN-D4": -26.2, "ωB97M(2)": -26.2, "CCSD(T)": -25.9}, "spread_across_methods_in_powers_of_ten": 0.8, "in_ωB97M-V": {"set_by": "the products' parting", "ΔH_kJ_per_mol": 486, "log10_of_the_prefactor_of_exp(−ΔH/RT)_per_s": 18.6}}, "400 °C": {"log10_of_the_rate_per_s": {"ωB97M-V": -19.1, "PBE0-D3(BJ)": -19.0, "r²SCAN-D4": -19.6, "ωB97M(2)": -19.6, "CCSD(T)": -19.3}, "spread_across_methods_in_powers_of_ten": 0.7, "in_ωB97M-V": {"set_by": "the products' parting", "ΔH_kJ_per_mol": 485, "log10_of_the_prefactor_of_exp(−ΔH/RT)_per_s": 18.5}}}, "species": [{"species": "WO2(OH)2", "name": "dihydroxodioxotungsten", "formula": "H2O4W", "spin": "singlet", "starts_relaxed": {"by the learned potential": 32, "by DFT, until clearly higher": 3}, "in_PBE0-D3(BJ)": {"bonds_to_the_centre": [{"ligand": "O", "count": 2, "distances_Å": {"W–O": 1.698}, "bond_order": 1.78, "relaxed_force_constant_N_per_m": 906, "ligand's_intrinsic_charge_e": -0.62}, {"ligand": "OH", "count": 2, "distances_Å": {"W–O": 1.875}, "bond_order": 0.89, "relaxed_force_constant_N_per_m": 442, "ligand's_intrinsic_charge_e": -0.36}], "angles_degrees": {"O–W–O": [109, 110, 111]}, "centre's_charge_e": {"intrinsic": 1.96, "Bader": 2.95}, "dipole_moment_D": 3.03, "highest_filled_level_eV": -8.99, "orbital_gap_eV": 7.45, "zero_point_energy_kJ_per_mol": 87.0, "entropy_at_298_K_J_per_mol_K": 343, "strongest_harmonic_infrared_bands_[cm⁻¹,km/mol]": [[298, 106], [631, 222], [650, 178], [1014, 235], [3913, 437]], "atoms_Å": "W 0.000 0.000 0.000; O 1.698 -0.035 0.035; O -0.523 1.608 0.155; O -0.692 -0.993 1.432; H -0.168 -1.579 1.980; O -0.577 -0.707 -1.638; H -1.221 -0.284 -2.208"}}, {"species": "WO2(OH)", "name": "hydroxodioxotungsten", "formula": "HO3W", "spin": "doublet", "⟨S²⟩_in_ωB97M-V": 0.755, "starts_relaxed": {"by the learned potential": 24, "by DFT, until clearly higher": 5}, "in_PBE0-D3(BJ)": {"bonds_to_the_centre": [{"ligand": "O", "count": 2, "distances_Å": {"W–O": 1.699}, "bond_order": 1.84, "relaxed_force_constant_N_per_m": 884, "ligand's_intrinsic_charge_e": -0.61}, {"ligand": "OH", "count": 1, "distances_Å": {"W–O": 1.875}, "bond_order": 0.91, "relaxed_force_constant_N_per_m": 429, "ligand's_intrinsic_charge_e": -0.38}], "angles_degrees": {"O–W–O": [112, 117, 121]}, "centre's_charge_e": {"intrinsic": 1.61, "Bader": 2.42}, "centre's_intrinsic_spin_population": 1.05, "dipole_moment_D": 3.87, "highest_filled_level_eV": -7.51, "orbital_gap_eV": 3.97, "zero_point_energy_kJ_per_mol": 50.0, "entropy_at_298_K_J_per_mol_K": 328, "strongest_harmonic_infrared_bands_[cm⁻¹,km/mol]": [[393, 91], [582, 155], [743, 76], [1005, 228], [3922, 228]], "atoms_Å": "W 0.000 0.000 0.000; O -0.712 -1.536 0.150; O -1.136 1.187 -0.431; O 1.754 0.070 -0.657; H 2.176 0.715 -1.226"}}, {"species": "OH", "name": "hydroxyl radical", "formula": "HO", "smiles": "[OH]", "spin": "doublet", "⟨S²⟩_in_ωB97M-V": 0.753}], "run_times": ["search over shapes, conformers and spins, with the learned potential OrbMol-v2, 3 runs (2 to 7 atoms): 14 to 39 s each on 4 vCPUs (AMD EPYC, Intel Xeon).", "PBE0-D3(BJ) relaxations and vibrations, in the DFT code, 3 runs (2 to 7 atoms): 5 to 606 s each on 4 vCPUs (AMD EPYC).", "single points in four functionals, with PBE0's charges and bond orders, in the DFT code, 3 runs (2 to 7 atoms): 8 to 78 s each on 4 vCPUs (AMD EPYC).", "PBE0 single points without and with spin–orbit coupling, in the DFT code, 3 runs (2 to 7 atoms): 4 to 13 s each on 4 vCPUs (AMD EPYC).", "CCSD(T) in a triple-zeta basis, and MP2 in a quadruple-zeta one, in the DFT code (7 atoms): 41 s on 16 vCPUs (AMD EPYC).", "CCSD(T) in a triple-zeta basis, and MP2 in a quadruple-zeta one, in the DFT code (5 atoms): 144 s on 8 vCPUs (AMD EPYC).", "CCSD(T) in a triple-zeta basis, and MP2 in a quadruple-zeta one, in the DFT code (2 atoms): 3 s on 4 vCPUs (AMD EPYC).", "PBE0-D3(BJ) single points of the two unrelaxed fragments, in the DFT code (5 atoms): 6 s on 4 vCPUs (AMD EPYC)."]}